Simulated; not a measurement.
{"formula": "Ag3BO3", "space_group": "R-3c", "property": "Seebeck coefficient against doping and temperature", "of": {"carriers": "holes"}, "method": {"name": "Boltzmann equation at a constant relaxation time, on HSE06's bands with spin–orbit coupling, as our own script fitted them to its levels and r²SCAN's", "program": "The DFT code and BoltzTraP2 26.3.1", "known_error": "In our only tests with gaps over 1 eV in r²SCAN, on three oxides and TiCoSb, whose gaps reach 2.2 eV, it fell short of all 14 measured coefficients, typically by a third."}, "notes": ["BoltzTraP2 interpolated the bands from 78 k-points that symmetry leaves distinct, and misses further points near the edges by about 3 meV.", "Each mass is that of one parabolic band with as many holes and the same conductivity or Seebeck coefficient.", "The values without an axis are for grains of all orientations side by side.", "While one sign of carrier conducts, the coefficient depends on how the relaxation time changes with energy, and not on its length. The second set of values has scattering in proportion to the density of states, which in doped crystals missed measurements by more, nearly always falling short, and sometimes had the wrong sign.", "Doping only moves the Fermi level in the static crystal's bands, which is crude at 10²¹ per cm³. Phonon drag and polarons are left out, and whether the crystal can be so doped or so heated isn't calculated.", "The remaining notes are on the crystal's structure and ground state.", "r²SCAN puts Cu's and Ag's filled d levels too high, so such a compound's gap is typically 0.8 to 1.5 eV too narrow, and can close."], "caution": "Some of these results are doubtful; see the notes after them.", "structure": {"cell": {"a": 9.93, "c": 13.399}, "sites": [["Ag", "36f", 0.0025, 0.4945, 0.1232], ["B", "12c", 0, 0, 0.1252], ["O", "36f", 0.0093, 0.143, 0.1247]], "relaxed_in": "r²SCAN", "starting_structure": "a measured one from the Crystallography Open Database"}, "values": {"net_doping_per_cm3": [1e+18, 1e+19, 1e+20, 1e+21], "seebeck_coefficient_microvolt_per_K": {"300 K": [723, 524, 325, 123], "600 K": [771, 572, 374, 175], "900 K": [809, 610, 412, 215]}, "seebeck_coefficient_with_scattering_by_density_of_states_microvolt_per_K": {"300 K": [714, 515, 317, 115], "600 K": [755, 556, 358, 155], "900 K": [788, 590, 391, 192]}, "seebeck_coefficient_by_axis_microvolt_per_K": {"a": {"300 K": [723, 525, 326, 126], "600 K": [780, 582, 383, 186], "900 K": [822, 624, 426, 230]}, "c": {"300 K": [722, 524, 324, 119], "600 K": [758, 560, 361, 158], "900 K": [788, 589, 390, 190]}}, "conductivity_over_relaxation_time_1e18_per_ohm_m_s": {"300 K": [0.0097, 0.097, 0.96, 8.6], "600 K": [0.0068, 0.068, 0.67, 6.0], "900 K": [0.0049, 0.049, 0.49, 4.4]}, "conductivity_over_relaxation_time_by_axis_1e18_per_ohm_m_s": {"a": {"300 K": [0.0081, 0.081, 0.8, 7.1], "600 K": [0.0059, 0.059, 0.58, 5.3], "900 K": [0.0045, 0.045, 0.45, 4.1]}, "c": {"300 K": [0.013, 0.13, 1.3, 11], "600 K": [0.0086, 0.086, 0.85, 7.4], "900 K": [0.0057, 0.057, 0.56, 5.0]}}, "fermi_level_below_the_valence_band_top_eV": {"300 K": [-0.17, -0.11, -0.05, 0.03], "600 K": [-0.38, -0.26, -0.14, -0.01], "900 K": [-0.61, -0.43, -0.26, -0.07]}, "conductivity_mass_in_electron_masses": {"300 K": [2.9, 2.9, 2.9, 3.3], "600 K": [4.2, 4.2, 4.2, 4.7], "900 K": [5.8, 5.8, 5.8, 6.4]}, "seebeck_mass_in_electron_masses": {"300 K": [5.9, 5.9, 5.8, 4.7], "600 K": [4.3, 4.3, 4.2, 3.8], "900 K": [3.8, 3.8, 3.8, 3.6]}, "highest_power_factor_over_relaxation_time_1e10_W_per_m_K2_s": {"300 K": 16, "600 K": 18, "900 K": 20}, "doping_at_that_power_factor_per_cm3": {"300 K": 5e+20, "600 K": 8e+20, "900 K": 1e+21}, "seebeck_coefficient_at_that_power_factor_microvolt_per_K": {"300 K": 185, "600 K": 191, "900 K": 215}, "gap_of_these_bands_eV": 2.2}, "ground_state": {"method": "r²SCAN", "program": "dft", "energy_above_hull_meV_per_atom": 0, "magnetic_order": "none"}, "notes_on_the_results": {"notes": ["The bands are r²SCAN's, corrected by a fit to HSE06's own levels at 36 k-points. Near the edges the fit misses a point that is left out of it by about 3 meV, on average.", "The bands have a gap of 2.20 eV, against a gap of 1.19 eV in r²SCAN with spin–orbit coupling.", "Within 0.3 eV of their top, the valence bands have maxima at the zone-boundary point k = (0, 0.5, 1) (one valley), at a point near k = (0, 0.37, 0.48) (6 valleys, 0.13 eV lower), at Γ (one valley, 0.14 eV lower), at the zone-boundary point k = (0, 0.5, 1) (3 valleys, 0.19 eV lower) and further off at other points. Here k is in the reciprocal axes of the conventional cell. Valleys with a barrier of under 15 meV between them count as one.", "The highest power factor is sought among the dopings of 10¹⁷ to 10²¹ per cm³ that give the coefficient the carriers' own sign, and leave the Fermi level within 0.5 eV of the gap. At 900 K it is still rising at one of those limits."]}, "run_times": {"this_property": ["r²SCAN+SOC single point with band energies, 5 runs (28 atoms, 32 k-points): from 23 s (bands at 6 k-points) to 93 s (bands at 40 k-points) on 16 vCPUs, summing to 3.9 min.", "Gaussian-process model of a hybrid's correction to the bands, 3 runs: 1 to 2 s each on 4 vCPUs (AMD EPYC), summing to 5 s.", "HSE06+SOC single point with band energies, 5 runs (28 atoms, 3×3×3 k-mesh, bands at 6 k-points, light settings): 4.6 to 14 min each on 16 vCPUs, summing to 53 min.", "BoltzTraP2, band interpolation and Boltzmann transport (28 atoms, 13 bands, 78 irreducible k-points): 4 s on 4 vCPUs (AMD EPYC).", "BoltzTraP2, band interpolation and search for valleys (28 atoms, 13 bands, 78 irreducible k-points): 2 s on 4 vCPUs (AMD EPYC).", "Together these used 15 vCPU-hours."]}}